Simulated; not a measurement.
{"formula": "Sr2Pt4GaSi3", "space_group": "P-4m2", "property": "plasma frequency and Fermi velocity", "method": {"name": "r²SCAN", "program": "The DFT code and BoltzTraP2 26.3.1", "known_error": "In our tests on 28 metals, its plasma frequencies missed the measured ones by 13% in the median and were mostly too high, most of all in the magnets Fe and FeSn, at 1.7 and 2.6 times the measured."}, "notes": ["BoltzTraP2 interpolated the bands from 288 irreducible k-points. The sums over the Fermi surface are at 300 K, without spin–orbit coupling. The plasma frequency is Drude's, unscreened. All electrons are taken to have one mean free path λ, which isn't calculated. Correlations that make electrons heavier are left out."], "structure": {"cell": {"a": 4.331, "c": 9.933}, "sites": [["Sr", "2g", 0, 0.5, 0.2522], ["Pt", "1a", 0, 0, 0], ["Pt", "1b", 0.5, 0.5, 0], ["Pt", "2g", 0, 0.5, 0.6307], ["Ga", "1c", 0.5, 0.5, 0.5], ["Si", "1d", 0, 0, 0.5], ["Si", "2g", 0, 0.5, 0.8766]], "relaxed_in": "r²SCAN", "starting_structure": "a calculated one from the Alexandria database"}, "values": {"plasma_frequency_eV": 4.54, "rms_fermi_velocity_1e5_m_per_s": 5.4, "resistivity_times_mean_free_path_1e-16_ohm_m2": 13.5, "lowest_plasma_frequency_eV": 3.03, "highest_plasma_frequency_eV": 5.13, "resistivity_times_mean_free_path_along_best_axis_1e-16_ohm_m2": 10.5, "resistivity_times_mean_free_path_along_worst_axis_1e-16_ohm_m2": 31.6}, "ground_state": {"method": "r²SCAN", "program": "dft", "energy_above_hull_meV_per_atom": 20, "magnetic_order": "none"}, "notes_on_the_results": {"notes": ["The plasma frequency is 5.13 eV in the ab plane and 3.03 along c, with a root mean square of 4.54. On their own k-mesh, these sums have 0.50 states per eV and atom at the Fermi level.", "The resistivity times λ is 10.5 × 10⁻¹⁶ Ω m² in the ab plane and 31.6 along c, with a harmonic mean of 13.5."]}, "run_times": {"this_property": ["r²SCAN single point with band energies (10 atoms, 256 k-points, bands at 50 k-points): 27 s on 4 vCPUs (AMD EPYC).", "r²SCAN single point with band energies, 4 runs (10 atoms, 256 k-points): from 16 s (bands at 126 k-points) to 32 s (bands at 320 k-points) on 16 vCPUs (AMD EPYC), summing to 82 s.", "BoltzTraP2, band interpolation and Boltzmann transport, 3 runs (10 atoms, 8 bands): from 6 s (50 irreducible k-points) to 7 s (288 irreducible k-points) on 4 vCPUs (AMD EPYC), summing to 20 s.", "Together these used 25 vCPU-minutes."]}}